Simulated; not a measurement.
{"formula": "Cs2YHg3F12", "space_group": "R-3m", "property": "plasma frequency and Fermi velocity", "method": {"name": "r²SCAN", "program": "The DFT code and BoltzTraP2 26.3.1", "known_error": "In our tests on 28 metals, its plasma frequencies missed the measured ones by 13% in the median and were mostly too high, most of all in the magnets Fe and FeSn, at 1.7 and 2.6 times the measured."}, "notes": ["BoltzTraP2 interpolated the bands from 189 irreducible k-points. The sums over the Fermi surface are at 300 K, without spin–orbit coupling. The plasma frequency is Drude's, unscreened. All electrons are taken to have one mean free path λ, which isn't calculated. Correlations that make electrons heavier are left out."], "caution": "Some of these results are doubtful; see the notes after them.", "structure": {"cell": {"a": 8.117, "c": 20.818}, "sites": [["Cs", "6c", 0, 0, 0.3264], ["Y", "3a", 0, 0, 0], ["Hg", "9d", 0.5, 0, 0.5], ["F", "18h", 0.1225, 0.8775, 0.1966], ["F", "18h", 0.1297, 0.8703, 0.9432]], "relaxed_in": "r²SCAN", "starting_structure": "a calculated one from the Alexandria database"}, "values": {"plasma_frequency_eV": 1.32, "rms_fermi_velocity_1e5_m_per_s": 2.86, "resistivity_times_mean_free_path_1e-16_ohm_m2": 81.3, "lowest_plasma_frequency_eV": 0.04, "highest_plasma_frequency_eV": 1.61, "resistivity_times_mean_free_path_along_best_axis_1e-16_ohm_m2": 54.2, "resistivity_times_mean_free_path_along_worst_axis_1e-16_ohm_m2": null}, "ground_state": {"method": "r²SCAN", "program": "dft", "energy_above_hull_meV_per_atom": 70, "magnetic_order": "none"}, "notes_on_the_results": {"notes": ["The plasma frequency is 1.61 eV in the ab plane and 0.04 along c, with a root mean square of 1.32. On their own k-mesh, these sums have 0.18 states per eV and atom at the Fermi level.", "The resistivity times λ is 54.2 × 10⁻¹⁶ Ω m² in the ab plane and 55000 along c, with a harmonic mean of 81.3. A product of over 999 isn't given as a value, since it is only rough, and the k-mesh's noise can make it far too low.", "A plasma frequency under 0.2 eV may be mostly the k-mesh's noise.", "The remaining notes are on the crystal's structure and ground state.", "The ground state's Fermi level lies about 0.4 eV below a gap of about 2.5 eV, with 1 hole between them for every 18 atoms.", "By the formula's charges, there are holes on its Hg or its anions, which r²SCAN may spread too far. So the real crystal may have moments or a gap, as most other salts with such holes do in our calculations."]}, "run_times": {"this_property": ["r²SCAN single point with band energies, 5 runs (18 atoms, 5×5×5 k-mesh): from 17 s (bands at 32 k-points) to 49 s (bands at 320 k-points) on 16 vCPUs (Intel Xeon), summing to 2.4 min.", "BoltzTraP2, band interpolation and Boltzmann transport, 3 runs (18 atoms, 2 bands): from 3 s (32 irreducible k-points) to 3 s (189 irreducible k-points) on 4 vCPUs (AMD EPYC), summing to 9 s.", "Together these used 40 vCPU-minutes."]}}